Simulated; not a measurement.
{"formula": "Mg2V3O8", "space_group": "C2/m", "property": "refractive index and optical absorption", "method": {"name": "r²SCAN+U by independent particles, moved to HSE06's gap, without excitons, local fields, phonons or spin–orbit coupling", "program": "dft", "known_error": "We have no test on magnets, and in our tests on 54 other crystals with direct gaps over 1.2 eV, it missed the refractive index measured below the gap by 3% on average."}, "notes": ["HSE06 can hold up moments and open a false gap in a compound that is really a metal, as many with one d electron or a mixed valence are.", "The onsets share the error of HSE06's gap. In our tests on seven magnetic oxides of Ti or V, HSE06's gap was 0.9 to 2.2 eV wider than the measured one.", "The remaining notes are on the crystal's structure and ground state.", "r²SCAN+U can choose the wrong magnetic order, or give one to a crystal that really has none.", "A U can give moments to a compound with one d electron that really has none, as it does the metal SrVO₃, and VO₂, whose ions really pair."], "caution": "Some of these results are doubtful; see the notes after them.", "values": {"refractive_index_at_long_wavelengths": 2.2, "electronic_permittivity": 4.83, "refractive_index_at_589_nm": 2.32, "refractive_index_at_589_nm_by_polarisation": {"at 4° from a": 2.1, "along b": 2.28, "nearly perpendicular to the ab plane": 2.54}, "birefringence_at_long_wavelengths": 0.344, "birefringence_at_589_nm": 0.437, "abbe_number": null, "onset_of_direct_absorption_at_1_per_μm_eV": 2.8, "onset_above_band_gap_eV": 0.49, "onset_of_direct_absorption_at_10_per_μm_eV": 2.91, "direct_absorption_at_589_nm_per_μm": 0, "efficiency_of_an_ideal_solar_cell_0.5_μm_thick_by_direct_absorption_percent": 8.0}, "structure": {"cell": {"a": 10.41, "b": 5.891, "c": 4.78, "beta": 111.38}, "sites": [["Mg", "4i", 0.2724, 0, 0.8414], ["V", "2a", 0, 0, 0], ["V", "4h", 0, 0.2765, 0.5], ["O", "4i", 0.1053, 0, 0.4023], ["O", "4i", 0.3922, 0, 0.5847], ["O", "8j", 0.116, 0.2263, 0.8941]], "relaxed_in": "r²SCAN+U (U = 1 eV on V)", "starting_structure": "a calculated one from the Alexandria database"}, "ground_state": {"method": "r²SCAN+U", "program": "dft", "energy_above_hull_meV_per_atom": 51, "magnetic_order": "antiferromagnetic"}, "notes_on_the_results": {"notes": ["Every transition is moved up by 1.47 eV, which makes the least direct gap 2.45 eV, as in HSE06. The band gap in HSE06 is 2.30 eV, and without phonons nothing is absorbed between the two.", "The transition across r²SCAN+U's least direct gap is forbidden or nearly so: its Kane energy 2|p|²/m is under 0.01 eV. No transition at that point up to 3.0 eV higher has a mean Kane energy of 1 eV.", "Direct absorption that is under 1 per μm, but can still matter in a thick piece, begins at the least direct gap of 2.45 eV.", "Some polarisation reaches 1 per μm at 2.65 eV, and at 2.92 eV all of them do, a spread of 0.27 eV. The first polarisation lies nearly perpendicular to the ab plane and the last at 26° from a, 81° apart.", "Up to 9 eV, the mean ε₂, smoothed, has peaks of 1.9 at 3.0 eV and 5.0 at 5.3 eV.", "The mean index rises by 0.1381 from 656 to 486 nm, for an Abbe number of 9.5, which doesn't count, since the crystal absorbs at or near those wavelengths.", "Sunlight (AM1.5G) offers 8.9 mA/cm² above the band gap of 2.30 eV, of which a film 500 nm thick on a mirror, with no reflection at its front, absorbs 4.4 by direct transitions. With only the radiative loss of a perfect absorber with that gap, a film's efficiency would be 8.0%. That is as uncertain as the absorption near the edge.", "The shift exceeds the gap that it corrects, so the strength of the absorption near the edge is uncertain. Where that absorption is strong, the index is uncertain too, even at long wavelengths. In a magnet one shift for all transitions is crude, and those within an ion's own shell, which colour many such crystals, are missing.", "The remaining notes are on the crystal's structure and ground state.", "Another structure of this formula, one from the Materials Project in space group P31c, lies 8 meV per atom below the crystal."]}, "run_times": {"this_property": ["HSE06 single point with band energies (26 atoms, 30 k-points, bands at 7 k-points, spin-polarised): 90 s on 16 vCPUs (AMD EPYC).", "r²SCAN+U single point with independent-particle optics, 2 runs (26 atoms, 192 k-points, spin-polarised): 2.5 min (1 k-point for the optics, 62 empty bands) and 47 min (96 empty bands) on 16 vCPUs (AMD EPYC).", "Together these used 14 vCPU-hours."]}}